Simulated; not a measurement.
{"what": "Modifying a surface, as before an etch: OH replaced by Cl, on hydroxylated monoclinic HfO₂(-111), with 2.3 terminal OH and 2.3 bridging OH per nm²", "coverage": "2 exchanges in the cell, which is 1.5 per nm², or 2/3 for each (1×1) cell of the unreconstructed face", "series": "The coverage changes, through 1, 2, 4 and 6 in the cell.", "method": "Plane-wave PAW DFT in our DFT code, with a smooth cutoff centred on 570 eV, a Γ-centred 2×2 mesh, a dipole correction, and Gaussian smearing of 0.02 eV, extrapolated to zero. Slabs and gases were relaxed in r²SCAN+rVV10. RPBE, rev-vdW-DF2 and HSE06 are single points on the r²SCAN+rVV10 structures and lattice, and of those only rev-vdW-DF2 has dispersion. The cell keeps the untreated lattice, so a modified layer can be strained. Energies have no zero-point, thermal or spin–orbit terms, and none is a barrier. Each slab's energy had a search for lower electronic states, spin-polarised ones included (a lighter one in HSE06). Each gas is the lowest of a few shapes, in each functional's own lowest spin, which needn't be the measured ground state.", "starting_surface": "Hf₃₆H₁₂O₇₈, over 131.0 Å². The slab was cut from the bulk crystal, with 3 trilayers, of which the lowest is held. Water was split on it, at places that were sought with the learned potential PET-MAD and ranked in r²SCAN+rVV10. Its back has the same ending, which is held too. A terminal OH can lean over to bridge two Hf at almost no change of energy, so an adsorbate can move it. On the like face of ZrO₂ every OH is bridging.", "search": "Basin hopping with short anneals, on the learned potentials PET-MAD-XS and PET-MAD-S (1.6), which have no spin, tried 5,164 structures, with the added atoms on the surface, in its bonds and beneath it. The lowest structures on like materials and with other added elements were also tried here, first on a learned potential. The surface's own atoms could move, but none was added or lost beyond the exchange, which fixes only the net composition. A structure didn't count if a molecule had come off (but for a hydride that hydrogen bonds hold), if two like added atoms had bonded, if one lay among the held atoms, or if it stood over 6 Å above the starting top. DFT calculated 16 of them and relaxed 16, with PET-MAD-S choosing the optimiser's steps. The lowest in this cell needn't be the real surface's form, nor one that it can reach.", "known_errors": "This surface's values haven't been checked against measurements. On elemental metals, r²SCAN+rVV10 overbound 14 measured adatoms by a mean 12% of their bonds (0.41 eV), and RPBE erred by 5%. Against nine measured enthalpies of reactions among main-group gases, the bare electronic energies were off by a mean 2% (0.16 eV) in r²SCAN+rVV10, 8% in RPBE, 5% in rev-vdW-DF2 and 2% in HSE06. Against four of tungsten's fluorides, which also lack spin–orbit coupling, r²SCAN+rVV10 overbound by a mean 7% (0.9 eV). Removal energies haven't been checked against measurements, and aren't etch rates. They can jump by several eV between coverages, with how well the hole heals. Of about 1,600 whose remaining atoms another calculation also reached, a fifth were over 10% lower with the rest in its lowest known form. RPBE's removal energies can be far below the others'. In one test each on Si, TiN and HfO₂, relaxing the slabs in RPBE at its own volume raised them by 1, 5 and 19% (up to 0.65 eV), which closed under a fifth of that difference. A second search, twice as hard and from another seed, ended over 0.05 eV a cell above or below the first in 3 of 78 plain overlayers, and in 33 of 76 rebuilt layers. Those 33 differed by a median 3% of the mean reaction energy (0.04 eV), and four by over 10%. On the same structures and one k-point, VASP differed from our DFT code by a mean 0.7% in both 173 reaction energies (0.01 eV) and 100 removal energies (0.03 eV).", "lowest_structure_in_r²SCAN+rVV10": "The added atoms lie on the surface, and break none of its back bonds.", "reaction_energies_eV (negative is downhill)": [{"reaction": "OH(surface) + HCl(g) → Cl(surface) + H₂O(g)", "mean_from_the_starting_surface": {"r²SCAN+rVV10": -0.55, "RPBE": -0.35, "rev-vdW-DF2": -0.46, "HSE06": -0.48}, "methods_on_its_sign": "they agree", "mean_from_1_to_2_in_the_cell": {"r²SCAN+rVV10": -0.54, "RPBE": -0.45, "rev-vdW-DF2": -0.48, "HSE06": -0.55}}, {"reaction": "OH(surface) + 1/2 Cl₂(g) → Cl(surface) + 1/2 O₂(g) + 1/2 H₂(g)", "mean_from_the_starting_surface": {"r²SCAN+rVV10": 0.97, "RPBE": 1.11, "rev-vdW-DF2": 1.1, "HSE06": 1.16}, "methods_on_its_sign": "they agree"}], "the_modified_layer": {"about": "All in r²SCAN+rVV10, as means over each group. For the surface's own atoms, two numbers are the values before and after the modification. Bonds are judged by distance. A back bond joins two of the starting surface's atoms, other than H and terminal groups, and counts as broken once it's 25% longer or another atom has gone into it. ICOHP (more negative for a stronger covalent bond, and not a bond energy) and the bond order ICOBI come from our DFT code's own, still provisional projection, and compare only between bonds of the same elements. Bader's charges are left out where their basins are in doubt. Löwdin's depend on the projection, and show only trends.", "added_atoms": [{"atoms": "2 Cl, bonded to 1 Hf", "height_over_those_Å": 2.27, "Bader_charge_e": -0.74, "Löwdin_charge_e": -0.43, "Cl–Hf": {"length_Å": 2.58, "ICOHP_eV": -3.54, "ICOBI": 0.54}}], "lowest_and_highest_added_atom_over_the_starting_top_Å": [-0.31, -0.3], "mean_distance_to_the_nearest_like_added_atom_Å": {"Cl": 6.65}, "the_surface's_atoms": [{"atoms": "2 Hf, bonded to 1 Cl of the added atoms", "rise_Å": -0.1, "Bader_charge_e": [2.72, 2.69], "change_of_Löwdin_charge_e": -0.05, "back_bonds_an_atom": {"before": 6.0, "kept": 6.0}, "kept_back_bonds": {"to": "O", "length_Å": [2.174, 2.147], "ICOHP_eV": [-4.13, -4.36], "ICOBI": [0.488, 0.533]}}], "broken_back_bonds_in_the_cell": 0}, "levels_eV": {"about": "The edges are the highest filled and lowest empty levels on the mesh, from the vacuum over the top face. The whole slab's are often states of its untreated back. They are a thin slab's, which may be surface states, and aren't the bulk's ionisation energy or electron affinity.", "edges": {"r²SCAN+rVV10": {"before": {"whole_slab": [-7.01, -2.14]}, "after": {"whole_slab": [-6.96, -2.22]}}, "HSE06": {"before": {"whole_slab": [-7.74, -1.76]}, "after": {"whole_slab": [-7.6, -1.81]}}}, "rise_of_the_vacuum_level_over_the_held_atoms'_potential": {"r²SCAN+rVV10": 0.09, "RPBE": 0.11, "rev-vdW-DF2": 0.09, "HSE06": 0.07}}, "other_structures": {"others_that_r²SCAN+rVV10_relaxed_to_within_0.01_to_0.2_eV_a_cell": 4, "some_with_other_sites_or_bonds (which needn't be the next lowest)": [{"r²SCAN+rVV10_energy_above_this_one_eV_a_cell": 0.3, "added_atoms": "2 Cl bonded to 2 Hf. Broken bonds of the surface's own: 0."}]}, "structure": {"about": "Relaxed in r²SCAN+rVV10, in Cartesian Å, and without its 81 deepest atoms.", "cell": [[11.87, 0.0, 0.0], [-4.945, 11.033, 0.0], [0.0, 0.0, 31.0]], "added": ["Cl 2.50 6.83 12.99", "Cl 8.05 3.16 12.98"], "others": ["H 1.01 9.30 12.90", "H 1.90 0.14 12.86", "H 6.58 5.56 12.85", "H 0.91 3.10 12.74", "O -2.60 10.44 12.43", "O 0.40 2.53 12.15", "O 1.03 9.90 12.14", "O 6.65 6.21 12.13", "O 3.26 1.76 11.54", "O 3.98 9.08 11.49", "O -2.28 5.36 11.49", "O 9.70 1.53 11.29", "O 4.10 5.20 11.28", "O 6.45 8.81 11.21", "Hf -0.69 10.85 11.20", "O 0.17 5.10 11.19", "O -1.46 8.81 11.19", "O 5.71 1.45 11.17", "Hf -1.27 3.48 11.14", "Hf 5.01 7.20 11.13", "Hf 5.21 10.60 10.80", "Hf 4.52 3.24 10.77", "Hf -1.06 6.88 10.76", "Hf -3.51 9.39 10.74", "Hf 7.62 2.01 10.72", "O 0.26 0.16 10.71", "Hf 2.07 5.70 10.70", "O 0.90 7.48 10.54", "O 6.47 3.83 10.53", "Hf 2.15 9.10 10.49", "Hf 7.78 5.40 10.48", "Hf 1.51 1.74 10.44", "O 8.02 0.03 10.09", "O -3.19 7.36 10.09", "O 2.42 3.71 10.07", "O 3.31 7.26 9.88", "O 8.89 3.57 9.88", "O -2.29 10.96 9.83", "O 0.43 10.14 9.62", "O -0.23 2.76 9.59", "O 6.06 6.49 9.59"]}, "run_times": ["r²SCAN+rVV10 relaxation of the starting surface in our DFT code, with other functionals' single points (126 atoms): 916 s on 16 vCPUs (AMD EPYC).", "r²SCAN+rVV10 relaxations of a gas in our DFT code, with other functionals' single points, 5 runs (2 to 3 atoms): 29 to 800 s each on 8 vCPUs (AMD EPYC).", "r²SCAN+rVV10 relaxations with the treatment undone, in our DFT code (126 atoms): 364 s on 16 vCPUs (AMD EPYC).", "HSE06 single points in our DFT code, from r²SCAN+rVV10's states (126 atoms): 82 s on one H100.", "basin hopping on the learned potentials PET-MAD-XS and PET-MAD-S (1.6), 2 runs (124 atoms): 1,119 to 1,383 s each on 16 vCPUs (AMD EPYC, Intel Xeon).", "r²SCAN+rVV10 relaxations of a coverage's candidates in our DFT code, with other functionals' single points (124 atoms): 3,902 s on 16 vCPUs (AMD EPYC).", "relaxations with a learned potential, and not DFT, 2 runs (124 atoms): 1 s each on one shared H100.", "a look for atoms to remove, on the learned potential PET-MAD-S (1.6): 1 s on 16 vCPUs (AMD EPYC).", "HSE06 single points in our DFT code, from r²SCAN+rVV10's states (124 atoms): 73 s on one H200."]}